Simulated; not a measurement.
{"material": "amorphous Sn₅₄In₄₆ oxide", "nominal_atomic_percent": {"In": 16.61, "O": 63.9, "Sn": 19.49}, "how_its_cells_were_made": "The learned potential PET-MAD-S 1.6 cooled 6 melts of about 97 atoms (starting temperature 3500 to 3900 K) at 77 to 85 K/ps, with its pressure corrected to DFT's, to 45% of their starting temperature, and then to 300 K in a few ps. VASP, in r²SCAN+rVV10 without spin, then relaxed each glass's atoms and volume at 0 K. Springs kept the hot anions from pairing. So fast a quench leaves more disorder than a real glass has, and the composition may really crystallise or unmix.", "cells": 6, "density": {"method": "The volume that VASP's r²SCAN+rVV10 gave after the learned potential's quench.", "known_error": "It was 4% from the measured density (root mean square) in 45 oxide glasses and dense films.", "g_per_cm3": 6.73}, "thermal_conductivity": {"method": "Calculated by the harmonic theory of Allen and Feldman, in r²SCAN+rVV10 without spin, by our plane-wave PAW DFT code. That relaxed each cell's atoms again at its volume, to 0.003 eV/Å, and found its force constants by perturbation theory, at 500 eV and Γ. They were interpolated to 4×4×4 wavevectors, with the long-ranged forces of the Born charges. A mode's diffusivity sums its couplings to the others by the heat flux, and we gave that sum's delta function a Gaussian's standard deviation of 1.1 meV, which is four spacings of the lower half of the modes. The modes have Bose–Einstein statistics, and the structure is frozen at every temperature. Anharmonicity, the long free paths of sound waves, any electrons' heat and a film's interfaces are left out.", "known_error": "It usually reads low, and it failed its check on films. For about 55 bulk oxide glasses at room temperature, it gave a median 0.8 of the measured value, and 0.65 to 1.1 for eight in ten. About a quarter of those were measured as diffusivities, which we multiplied by our own heat capacities. For 19 oxide and nitride films the median was 0.8 too, but that range was 0.5 to 1.6, and it predicted the changes between one laboratory's films no better than assuming none. In–Zn and In–Ga–Zn oxides read 0.45 to 0.75, and no oxide of Hf or Zr could be checked. Other temperatures are nearly unchecked, and the cold values can be much lower still, as Si₃N₄'s was at 100 K.", "numerical_tests": "In tests on three to fourteen oxide cells each, other k-points, a higher cutoff or HSE06 moved the value at 300 K by under 2%. Twice the atoms moved Al₂O₃'s by 2%, and SiO₂'s by −1 ± 8%. VASP's force constants, with our own sum, agreed within 3% in two cells.", "at_300_k_w_per_m_k": 0.803, "its_standard_error_over_the_cells": 0.02, "by_cell_at_300_k_w_per_m_k": {"1": 0.814, "2": 0.792, "3": 0.862, "4": 0.833, "5": 0.763, "6": 0.755}, "thermal_diffusivity_at_300_k_mm2_per_s": 0.326, "by_temperature_w_per_m_k": {"100 K": 0.442, "150 K": 0.585, "200 K": 0.685, "250 K": 0.755, "300 K": 0.803, "400 K": 0.863, "500 K": 0.895, "600 K": 0.914}}, "minimum_thermal_conductivity": {"method": "Cahill and Pohl's formula, for comparison, with the speeds of sound from Voigt's averages of VASP's r²SCAN+rVV10 elastic constants. For those a learned potential proposed how the ions follow a strain.", "known_error": "For about 75 oxides and nitrides, the value at 300 K was a median 1.0 times the measured one, and 0.7 to 1.6 for eight in ten. Such cells' Young's moduli average about a fifth under the measured ones, so the speeds are probably a tenth low.", "longitudinal_and_transverse_speeds_km_per_s": [5.09, 2.58], "at_300_k_w_per_m_k": 0.92, "at_high_temperature_w_per_m_k": 1.0}, "thermodynamics": {"method": "Our harmonic sums over the same r²SCAN+rVV10 modes of our DFT code, at constant volume.", "known_error": "They weren't checked against measurements. They leave out anharmonicity, expansion, the glass transition and the configurational entropy.", "heat_capacity_j_per_g_k": {"100 K": 0.159, "150 K": 0.233, "200 K": 0.292, "250 K": 0.335, "300 K": 0.366, "400 K": 0.406, "500 K": 0.428, "600 K": 0.441}, "vibrational_entropy_at_300_k_j_per_k_and_mole_of_atoms": 20.8, "zero_point_energy_mev_per_atom": 65.3}, "vibrations": {"method": "Our sums over the same harmonic r²SCAN+rVV10 modes and Allen–Feldman diffusivities of our DFT code, with the cells pooled. A participation ratio is 1 where all atoms share a mode's energy equally.", "known_error": "They weren't checked against measurements. In four cells of various glasses, VASP's wavenumbers agreed within about 5 cm⁻¹ (root mean square). So small a cell describes the lowest band poorly, and overstates a localised mode's participation ratio.", "columns": ["per cent of the modes", "their mean diffusivity in mm²/s", "per cent of the conductivity at 300 K", "their mean participation ratio at Γ", "per cent of the infrared intensity at Γ, by the Born charges of every cell"], "by_wavenumber_per_cm": {"0 to 50": [1.8, 0.825, 6.0, 0.17, 0.2], "50 to 100": [8.2, 0.487, 15.7, 0.26, 1.3], "100 to 150": [10.7, 0.444, 18.4, 0.31, 2.2], "150 to 200": [10.1, 0.402, 15.2, 0.38, 4.6], "200 to 250": [9.2, 0.311, 10.4, 0.38, 7.2], "250 to 300": [7.8, 0.235, 6.4, 0.37, 8.2], "300 to 350": [6.0, 0.208, 4.1, 0.31, 8.8], "350 to 400": [5.3, 0.203, 3.3, 0.25, 9.8], "400 to 450": [6.2, 0.232, 4.1, 0.25, 12.9], "450 to 500": [6.6, 0.269, 4.7, 0.28, 14.0], "500 to 550": [6.6, 0.264, 4.2, 0.27, 10.0], "550 to 600": [6.3, 0.236, 3.2, 0.25, 7.5], "600 to 650": [5.4, 0.218, 2.3, 0.2, 6.2], "650 to 700": [4.3, 0.172, 1.3, 0.16, 3.3], "700 to 750": [3.6, 0.087, 0.5, 0.09, 2.5], "750 to 800": [1.5, 0.038, 0.1, 0.05, 0.8], "800 to 850": [0.3, 0.012, 0.0, 0.02, 0.4], "850 to 900": [0.1, 0.0, 0.0, 0.02, 0.0]}}, "dielectric_response": {"method": "Perturbation theory in r²SCAN+rVV10 by our DFT code, on a shifted 2×2×2 mesh, with the ions' part from the harmonic modes at Γ. One soft mode can dominate that part in a cell, so these are medians over every cell.", "known_error": "These weren't themselves checked against measurements. In 356 oxide cells both constants were a median 2% above those of a method in VASP, whose static constant erred by about 25% against measured oxides. That one was 1.6 to 1.8 times too high for five of nine films with much La or Zr, and only 0.4 to 0.6 of the four highest measured constants, those of Nb₂O₅, SrTa₂O₆, LaLuO₃ and a bismuth borate.", "electronic_dielectric_constant": 4.36, "static_dielectric_constant": 15.6, "mean_born_charges_e": {"In": 3.34, "O": -2.11, "Sn": 4.07}}, "run_times": ["r²SCAN+rVV10 relaxation, perturbation theory with a field and Allen–Feldman sums in our DFT code, 6 runs (97 atoms): 592 to 693 s each on 16 vCPUs (AMD EPYC)."]}